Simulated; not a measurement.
{"formula": "V2MoAl", "space_group": "P4_2/mmc", "property": "magnetic moments under pressure", "method": {"name": "r²SCAN, from cells of slightly less and more volume with the shape and atoms relaxed, at 0 K", "program": "dft", "known_error": "In our tests of r²SCAN on three strongly magnetic metals, the net moment's fall with pressure was within 12% of the measured one in two of them, but three times too small in YFe₂, and in 29 crystals whose d ln m/d ln V was 1 or more, another meta-GGA found no magnetic order in half, and typically differed by a factor of two in the rest."}, "caution": "The crystal's structure or ground state is in some doubt; see the notes after the results.", "values": {"log_moment_slope_with_log_volume": 1.4, "hydrostatic_bulk_modulus_GPa": 192}, "structure": {"cell": {"a": 4.818, "c": 4.894}, "sites": [["V", "4j", 0.249, 0, 0], ["Mo", "2f", 0.5, 0.5, 0.25], ["Al", "2c", 0, 0.5, 0]], "relaxed_in": "r²SCAN", "starting_structure": "a calculated one from the Open Quantum Materials Database"}, "ground_state": {"method": "r²SCAN", "program": "dft", "energy_above_hull_meV_per_atom": 73, "magnetic_order": "ferromagnetic"}, "notes_on_the_results": {"notes": ["With 2% less and more volume (steps of 0.02 in ln V), and the shape and atoms relaxed, in the same magnetic order, the pressure changes by +4.00 and −3.69 GPa, which is a bulk modulus of 192 GPa. Each 1% of volume changes a by 0.35% and c by 0.30%.", "The integral of the spin density's size, which is 0.24 μB per atom, changes by −2.74% when squeezed and by +2.88% when stretched, so d ln m/d ln V is 1.40. The net moment changes by −0.017 and +0.016 μB per formula unit.", "The remaining notes are on the crystal's structure and ground state.", "Another structure of this formula, one from OQMD in space group Ama2, lies 28 meV per atom below the crystal.", "DFT often gives a metal weak moments that the real one lacks, so this one's may not be real."]}, "run_times": {"this_property": ["r²SCAN relaxation in a fixed cell, 7 runs (8 atoms, 700 k-points, spin-polarised): from 12 s to 19 s (both of those: 3 steps) on 16 vCPUs, summing to 1.8 min."]}}